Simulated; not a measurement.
{"formula": "La7PCl12", "space_group": "R-3", "property": "orbital make-up of the electronic states", "method": {"name": "r²SCAN+rVV10, with Löwdin's projections of the states", "program": "our DFT code", "known_error": "In our tests on 61 crystals, our DFT code and VASP agreed within 0.05 eV on a centre and 1 point on a share nine times in ten, but another choice of orbitals often changes a share by 10 to 60% of itself, and typically moves a centre by 0.1 eV, or by 0.3 for an early metal's d and 0.7 for a metal's p."}, "notes": ["Our DFT code projects the states on free atoms' orbitals, made orthogonal by Löwdin's method, and our own script averages over energy, so counts and shares are approximate.", "A shell's centre is the mean energy of the middle 80% of its filled states, over all its element's atoms, and its marks are the means around their 10% and 90% points. Its count includes its share of the bonds, so a formally empty shell has one too.", "Energies are from the valence-band top, and states are counted down to −12 eV, or −17 for La 5d, P 3p and Cl 3p. A shell may have gaps between its marks, so its centre is a mean and needn't be a level. Weight in a distant band can pull a mark far out, and the centre too.", "The shares of the highest filled and the lowest empty state are means over any states that are degenerate with them. Those within 0.3 eV can differ, since a flatter band nearby can outweigh that state.", "The rest of the states lies in shells that aren't named, such as most elements' outer s, or in no orbital, as between the atoms. Most metals' empty p shells aren't projected on, so their neighbours' counts and shares take in part of that weight.", "The d shell of La is wide enough to take in part of the neighbours' states, so its weight in the filled states can be too high.", "The f shell of La is empty in the free atom, so its count is mixed in from other states, and its weight in the filled states depends much on the projection.", "r²SCAN puts the empty f levels of La too low, so their share of the lowest empty states can be too high."], "caution": "The crystal's structure or ground state is in some doubt; see the notes after the results.", "values": {"filled_shells": {"La 5d": {"electrons_per_atom": 1.8, "centre_eV": -3.38, "lower_mark_eV": -7.0, "upper_mark_eV": -0.2}, "La 4f": {"electrons_per_atom": 0.2, "centre_eV": -3.33, "lower_mark_eV": -6.0, "upper_mark_eV": -0.2}, "P 3p": {"electrons_per_atom": 3.4, "centre_eV": -2.91, "lower_mark_eV": -3.1, "upper_mark_eV": -2.9}, "Cl 3p": {"electrons_per_atom": 5.4, "centre_eV": -5.69, "lower_mark_eV": -6.4, "upper_mark_eV": -5.1}}, "shares_within_0.3_eV_of_the_valence_band_top_percent": {"La 5d": 82, "La 4f": 9, "Cl 3p": 5, "the rest": 4}, "shares_within_0.3_eV_of_the_conduction_band_bottom_percent": {"La 5d": 63, "La 4f": 22, "Cl 3p": 10, "P 3p": 1, "the rest": 5}, "shares_of_the_highest_filled_state_percent": {"La 5d": 74, "La 4f": 17, "Cl 3p": 4, "the rest": 5}, "shares_of_the_lowest_empty_state_percent": {"La 5d": 72, "Cl 3p": 12, "La 4f": 10, "P 3p": 1, "the rest": 5}}, "structure": {"cell": {"a": 14.693, "c": 10.049}, "sites": [["La", "3a", 0, 0, 0], ["La", "18f", 0.0443, 0.1721, 0.343], ["P", "3b", 0, 0, 0.5], ["Cl", "18f", 0.0227, 0.5852, 0.165], ["Cl", "18f", 0.0458, 0.1778, 0.8398]], "relaxed_in": "r²SCAN+rVV10", "starting_structure": "a calculated one from the Alexandria database"}, "ground_state": {"method": "r²SCAN+rVV10", "program": "our DFT code", "energy_above_hull_meV_per_atom": 54, "magnetic_order": "none"}, "notes_on_the_results": {"notes": ["The remaining notes are on the crystal's structure and ground state.", "In r²SCAN+rVV10, a gap as narrow as this crystal's is often half the real one, or less."]}, "run_times": {"this_property": ["Our DFT code, r²SCAN+rVV10 single point with density of states (20 atoms, 4×4×4 k-mesh, 7×7×7 k-mesh for the density of states): 52 s on 16 vCPUs (Intel Xeon)."]}}